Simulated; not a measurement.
{"formula": "La2Fe9Al", "space_group": "Cmmm", "property": "magnetocrystalline anisotropy and orbital moments", "method": {"name": "r²SCAN with spin–orbit coupling, in the projected form, by second variation, summed by tetrahedra, without the spins' canting", "program": "dft", "known_error": "On 20 ferromagnetic metals in our tests, given their measured structures and orders, it had the measured easy direction for 16 and the anisotropy constant within a factor of two for 10, but another order can reverse its sign. r²SCAN has no unique form for spins that can tilt. On 60 random magnets with small cells, in the DFT code but with smearing, older PAW data and coarser k-meshes, the spin–orbit part in its multicollinear form, which we trust less, differed from the projected form's by a median of 21%, and had the other sign for 6."}, "notes": ["The anisotropy field is 2K/M, the magnetic hardness is √(K/μ₀M²), and the bound on the energy product is for a coercivity as large as that field.", "The anisotropy is for 0 K, and includes the dipolar energy. We haven't tested the orbital moments against measurements.", "An element's sites are numbered as they come in the structure.", "The remaining notes are on the crystal's structure and ground state.", "r²SCAN puts the magnetic metals Cr, Fe and Co too low in energy beside many of their compounds, so one that has been made can seem unstable, most of all where that element is among its competing phases.", "r²SCAN can give a metal moments that are too large, or that the real one lacks, and can choose the wrong order."], "values": {"anisotropy_constant_MJ_per_m3": 1.25, "anisotropy_energy_meV_per_magnetic_atom": 0.17, "easy_axis": "b", "hard_axis": "c", "direction_is_clear_of_the_k_point_error": true, "anisotropy_field_T": 2.5, "magnetic_hardness_parameter": 0.99, "bound_on_the_energy_product_kJ_per_m3": 321, "spin_magnetisation_T": 1.27, "orbital_moments_μB": {"spins along b": {"La": -0.014, "Fe1": 0.038, "Fe2": 0.047, "Fe3": 0.053, "Fe4": 0.048, "Al": -0.004}, "spins along a": {"La": -0.016, "Fe1": 0.052, "Fe2": 0.039, "Fe3": 0.05, "Fe4": 0.045, "Al": -0.003}}}, "structure": {"cell": {"a": 5.184, "b": 9.181, "c": 8.042}, "sites": [["La", "4k", 0, 0, 0.2387], ["Fe", "2b", 0.5, 0, 0], ["Fe", "4e", 0.25, 0.25, 0], ["Fe", "4f", 0.25, 0.25, 0.5], ["Fe", "8n", 0, 0.3284, 0.247], ["Al", "2c", 0.5, 0, 0.5]], "relaxed_in": "r²SCAN", "starting_structure": "a guess, made by putting other elements into another crystal's structure, and relaxing or resizing it with learned potentials"}, "ground_state": {"method": "r²SCAN", "program": "dft", "energy_above_hull_meV_per_atom": 135, "magnetic_order": "ferromagnetic"}, "notes_on_the_results": {"notes": ["Spin–orbit coupling is added to the collinear state by second variation. In r²SCAN the spin moments within atomic spheres are La −0.33, Fe1 2.79, Fe2 2.67, Fe3 2.64, Fe4 2.65, Al −0.16 μB. The magnetic atoms are taken to be those of Fe1, Fe2, Fe3 and Fe4.", "The easiest direction is b. Spins along a cost 0.166 meV per magnetic atom more, and along c, the hardest, 0.289. The barrier between the first two is K = 1.25 MJ/m³, to within about 0.06 from the k-points and how they are summed.", "In meV per magnetic atom, the energy along a less that along b is made of +0.185 from spin–orbit coupling in second variation with smearing, +0.008 from removing the smearing and −0.026 from the dipolar fields between the atoms (without a sample's shape). Half the change in each element's spin–orbit energy is La +0.082, Fe +0.101, Al +0.000. That splits what two elements cause together equally between them, and would add up to the first part if second order were exact.", "Orbital moments are means over a site's atoms, projected on orthogonalised (Löwdin) atomic orbitals, in second variation, and positive where parallel to the atom's spin.", "The dipolar part is summed over the spin density of the run without spin–orbit coupling. It leaves out each atom's field on itself, taking an atom to be all the points that lie nearest to it.", "In its projected form, r²SCAN sees the spin density only along the direction that is being tested, so a tilt of the spins away from that direction has no exchange field. Symmetry lets the spins cant when they lie along some of these directions. The projected form leaves out the energy of that canting, which can exceed the whole anisotropy, and reverse its sign.", "The finest k-mesh has 1,960 points. The directions' energies are summed on it by tetrahedra, which have no smearing but converge more slowly with the k-mesh. The density, the spin and orbital moments and the elements' shares have a Gaussian smearing of 0.1 eV. The PAW data and the cutoff, of 561 eV, are the defaults of the DFT code."]}, "run_times": {"this_property": ["r²SCAN single point (12 atoms, 245 k-points, spin-polarised): 60 s on 4 vCPUs (Intel Xeon).", "NumPy and SciPy, dipolar sum over the spin density: 8 s on 4 vCPUs (Intel Xeon).", "r²SCAN single point with force-theorem magnetic anisotropy, continued from the converged state (12 atoms, 245 k-points, 1,960-point k-mesh for the non-self-consistent bands, spin-polarised): 7.4 min on 4 vCPUs (Intel Xeon).", "Together these used 34 vCPU-minutes."]}}